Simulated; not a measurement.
{"series": "The residual resistivity of Ni3Al (L12) with O between the sites", "what_changes": "their number", "about": "These values are gathered from the members' own records, and the series may have further members that aren't given here. A pair of members is compared in the methods that have both. The methods disagree on it if two put it in opposite orders, each by more than any stated margin, and it's otherwise too close to tell if one is within that margin. Signs are counted likewise. A percentage is null where the mean size is within the margin. Agreement between methods doesn't show that they're right.", "quantities": [{"quantity": "the residual resistivity, in µΩ·cm", "methods_and_checks": ["The Kubo–Greenwood formula on plane-wave DFT in VASP, with our own extrapolation from an added scattering rate η to none, in three random supercells of about 200 sites, with their atoms at rest after relaxations by a learned potential and then PBEsol. That potential alone chose the place between the sites. The cells' scatter leaves a value unsure by several per cent or more, in all the methods alike, so close members' order is unsure. We didn't calculate whether a crystal would hold so much disorder. We compared about 680 of our results with about 3 defects for each 100 sites, in PBEsol, with the dilute limit by another method and program, which they needn't match exactly. In hosts with ample carriers, about 530 defects with no spin gave a median of 0.99 times that limit, with four fifths between 0.78 and 1.22 times, and all between 0.3 and 2.5. Another 70 weak scatterers, whose limit is under 5 µΩ·cm, gave 0.8 to 2.3 times, and 34 that were run with spin 0.2 to 1.9. In semimetals and other hosts with few carriers, 46 gave 0.1 to 3.3 times. That leaves out the cases that we call unresolved and ten whose guests lay in another place, and no larger amount was compared. The functionals share these errors, so their spread is no bound on them. This method narrowly passed its lab check on crystals. r²SCAN (or PBEsol, for three with moments) was off by a factor of 1.32 on average, where our limit for passing is 1.35, against the measured residual resistivities of 21 crystals with 2 to 26% of vacancies or solutes. It gave 0.6 to 1.3 times the measured value, but 3.5 times for one nitride whose perfect crystal is unstable. It put in the right order all ten pairs that differ only in amount, and whose measured values differ by over 20%. None had interstitials or exchanged atoms, and none was of NiAl, TiN, Ru, Mo, Rh or Ir."], "members": [{"member": "2.9 for each 100 of all its sites", "note": "Its moments began parallel, and its electrons' spins never flip. Unaligned moments or spin–orbit coupling could raise the value. r²SCAN tends to overestimate metals' moments. Any ferromagnetism of this crystal is weak, depends on the functional, and may not be the real crystal's.", "PBEsol": 84.5, "r²SCAN": 81.4, "LDA": 77.8}, {"member": "5.8 for each 100 of all its sites", "note": "Its moments began parallel, and its electrons' spins never flip. Unaligned moments or spin–orbit coupling could raise the value. r²SCAN tends to overestimate metals' moments. Any ferromagnetism of this crystal is weak, depends on the functional, and may not be the real crystal's.", "PBEsol": 121.0, "r²SCAN": 122.0, "LDA": 113.0}, {"member": "12.0 for each 100 of all its sites", "note": "Its moments began parallel, and its electrons' spins never flip. Unaligned moments or spin–orbit coupling could raise the value. r²SCAN tends to overestimate metals' moments. Any ferromagnetism of this crystal is weak, depends on the functional, and may not be the real crystal's.", "PBEsol": 145.0, "r²SCAN": 150.0, "LDA": 138.0}], "agreement": {"margin": 2.0, "all methods": {"on_each_member's_sign": {"agree": 3, "disagree": 0}, "on_each_pair's_order": {"agree": 3, "disagree": 0}}, "r²SCAN against PBEsol": {"on_each_member's_sign": {"agree": 3, "disagree": 0}, "on_each_pair's_order": {"agree": 3, "disagree": 0}, "mean_difference": 0.967, "mean_absolute_difference_as_percent_of_the_mean_size": 2.6, "mean_absolute_difference_in_changes_between_members_as_percent_of_their_mean_size": 13.4}, "LDA against PBEsol": {"on_each_member's_sign": {"agree": 3, "disagree": 0}, "on_each_pair's_order": {"agree": 3, "disagree": 0}, "mean_difference": -7.23, "mean_absolute_difference_as_percent_of_the_mean_size": 6.2, "mean_absolute_difference_in_changes_between_members_as_percent_of_their_mean_size": 2.1}}}]}